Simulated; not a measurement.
{"formula": "Ca5Mg6", "space_group": "C2/m", "property": "orbital make-up of the electronic states", "method": {"name": "r²SCAN, with Löwdin's projections of the states", "program": "our DFT code", "known_error": "In our tests on 61 crystals, our DFT code and VASP agreed within 0.05 eV on a centre and 1 point on a share nine times in ten, but another choice of orbitals often changes a share by 10 to 60% of itself, and typically moves a centre by 0.1 eV, or by 0.3 for an early metal's d and 0.7 for a metal's p."}, "notes": ["Our DFT code projects the states on free atoms' orbitals, made orthogonal by Löwdin's method, and our own script averages over energy, so counts and shares are approximate.", "Densities of states are of both spins, and are converged to about 5%, except beside narrow peaks and in dips. Those at the Fermi level are averaged over about 0.1 eV, so beside a steep edge they take in its tail.", "The empty d shell of Ca is projected on for the shares, and not for the counts.", "The d shell of Ca is wide enough to take in part of the neighbours' states, so its weight at the Fermi level can be too high."], "caution": "Some of these results are doubtful; see the notes after them.", "structure": {"cell": {"a": 18.504, "b": 5.535, "c": 6.583, "beta": 90.78}, "sites": [["Ca", "2a", 0, 0, 0], ["Ca", "4i", 0.2615, 0, 0.3246], ["Ca", "4i", 0.3706, 0, 0.8267], ["Mg", "4i", 0.084, 0, 0.4801], ["Mg", "4i", 0.1759, 0, 0.8706], ["Mg", "4i", 0.4477, 0, 0.3087]], "relaxed_in": "r²SCAN", "starting_structure": "a calculated one from the Alexandria database"}, "values": {"states_at_the_fermi_level_per_eV_per_atom": 0.64, "mean_states_per_eV_per_atom_in_ranges_from_the_fermi_level": {"−1.5 to 0 eV": 0.58, "−0.3 to 0 eV": 0.67, "0 to 0.3 eV": 0.68, "0 to 1.5 eV": 0.76}, "shares_at_the_fermi_level_percent": {"Ca 3d": 51, "the rest": 49}, "states_at_the_fermi_level_per_eV_per_atom_of_its_element": {"Ca 3d": 0.72}}, "ground_state": {"method": "r²SCAN", "program": "our DFT code", "energy_above_hull_meV_per_atom": 66, "magnetic_order": "none"}, "notes_on_the_results": {"notes": ["This analysis names no shell of its elements.", "Within 1.5 eV of the Fermi level the density of states, per eV and atom and averaged over about 0.1 eV, is highest (0.99) at +1.25 eV. Within 1.5 eV of the Fermi level it is lowest (0.45) at −1.20 eV.", "The rest of the states lies in shells that aren't named, such as most elements' outer s, or in no orbital, as between the atoms. At the Fermi level it is so large that the named shells are a poor description. Most metals' empty p shells aren't projected on, so their neighbours' counts and shares take in part of that weight."]}, "run_times": {"this_property": ["Our DFT code, r²SCAN single point with density of states (11 atoms, 294 k-points, 1,690-point k-mesh for the density of states): 54 s on 16 vCPUs (AMD EPYC)."]}}